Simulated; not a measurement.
{"formula": "Sc6MgRu5", "space_group": "Immm", "property": "Mössbauer parameters", "of": {"nucleus": "99Ru"}, "method": {"name": "r²SCAN", "program": "dft", "known_error": "In our tests its isomer shifts missed 11 measured ones by 0.06 mm/s on average, of a range of 1.9."}, "notes": ["The parameters are for atoms at rest. Velocities are for the γ ray of 89.4 keV. The coupling is eQVzz, for the excited level's tabulated quadrupole moment Q of +231 mb (Stone, IAEA, INDC(NDS)-0833, 2021). A site's number counts its element's sites in the structure's order.", "The isomer shift is against Ru metal, from the density at the nucleus by a straight line that is fitted to the measured shifts of 11 sites. Four of those are complex ions, which we calculated in salts of our own choice. We haven't compared this nucleus's calculated couplings with measured ones."], "structure": {"cell": {"a": 4.6, "b": 6.529, "c": 13.612}, "sites": [["Sc", "4g", 0, 0.2708, 0], ["Sc", "8l", 0, 0.2389, 0.3257], ["Mg", "2b", 0, 0.5, 0.5], ["Ru", "2c", 0.5, 0.5, 0], ["Ru", "4i", 0, 0, 0.1605], ["Ru", "4j", 0.5, 0, 0.3325]], "relaxed_in": "r²SCAN", "starting_structure": "a calculated one from the Alexandria database"}, "values": {"sites": {"Ru1": {"isomer_shift_mm_per_s": -0.06, "quadrupole_coupling_mm_per_s": 0.5, "Vzz_1e21_V_per_m2": 6.43, "asymmetry": 0.46, "Vzz_axis": "along b"}, "Ru2": {"isomer_shift_mm_per_s": -0.09, "quadrupole_coupling_mm_per_s": 0.29, "Vzz_1e21_V_per_m2": 3.72, "asymmetry": 0.03, "Vzz_axis": "along c"}, "Ru3": {"isomer_shift_mm_per_s": -0.13, "quadrupole_coupling_mm_per_s": 0.14, "Vzz_1e21_V_per_m2": 1.86, "asymmetry": 0.52, "Vzz_axis": "along c"}}, "mean_isomer_shift_mm_per_s": -0.1}, "ground_state": {"method": "r²SCAN", "program": "dft", "energy_above_hull_meV_per_atom": 11, "magnetic_order": "none"}, "notes_on_the_results": {"notes": ["By Löwdin's projections, Ru1's d orbitals hold 7.68 electrons, and dxy + dx²−y² − (dxz + dyz)/2 − dz² is −0.07, with z along the axis of Vzz; Ru2's d orbitals hold 7.68 electrons, and dxy + dx²−y² − (dxz + dyz)/2 − dz² is −0.03, with z along the axis of Vzz; Ru3's d orbitals hold 7.62 electrons, and dxy + dx²−y² − (dxz + dyz)/2 − dz² is +0.01, with z along the axis of Vzz. These counts move charge from anions to cations, so they compare only between sites with like neighbours, and to about 0.03 electron. A positive imbalance makes Vzz more positive, but uneven p orbitals, which aren't counted, often outweigh it."]}, "run_times": {"this_property": ["r²SCAN single point with electric field gradients, 2 runs (12 atoms): 11 s (480 k-points) and 16 s (960 k-points) on 16 vCPUs (AMD EPYC).", "r²SCAN single point (12 atoms, 480 k-points): 14 s on 16 vCPUs (AMD EPYC).", "Together these used 11 vCPU-minutes."]}}